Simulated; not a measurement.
{"formula": "CeEuCuTeSe2", "space_group": "Cmcm", "property": "Bader charges", "method": {"name": "r²SCAN+rVV10, with Bader's analysis of the density", "program": "our DFT code", "known_error": "In our tests on over 100 crystals, our DFT code's and VASP's mean charges of an element differed by 0.01 e in the median, and by about 0.3 e at most, in perchlorates, where our DFT code's match a calculation with all the electrons."}, "notes": ["A Bader charge is not an oxidation state: in a salt it's usually smaller, and in an alloy it also counts how the atoms share the space.", "Our own script averages the atoms' charges, and gives any maximum of the density on a bond between two like atoms of a non-metal or metalloid to those atoms.", "The values leave out spin–orbit coupling.", "The remaining notes are on the crystal's structure and ground state.", "r²SCAN leaves the 4f electron of trivalent Ce at the Fermi level, which can make an insulator a metal. A partly filled 4f shell has several states in r²SCAN, and a calculation can end in one that is up to 0.1 eV per atom above the lowest. r²SCAN can make the volume of a compound of divalent Eu 5% too small.", "r²SCAN puts europium's filled 4f states too high, so the real gap may be much wider than r²SCAN's. The ground state leaves out spin–orbit coupling, which may narrow or close its gap.", "r²SCAN+rVV10 can choose the wrong magnetic order, or give one to a crystal that really has none."], "caution": "The crystal's structure or ground state is in some doubt; see the notes after the results.", "values": {"mean_charges_e": {"Ce": 1.72, "Eu": 1.47, "Cu": 0.19, "Te": -1.03, "Se": -1.18}, "mean_basin_volumes_Å3": {"Ce": 21.2, "Eu": 21.6, "Cu": 15.2, "Te": 38.8, "Se": 34.3}}, "structure": {"cell": {"a": 4.187, "b": 13.638, "c": 11.587}, "sites": [["Ce", "4a", 0, 0, 0], ["Eu", "4c", 0, 0.2243, 0.25], ["Cu", "4c", 0, 0.5256, 0.25], ["Te", "4c", 0, 0.9082, 0.25], ["Se", "8f", 0, 0.3632, 0.5834]], "relaxed_in": "r²SCAN+rVV10", "starting_structure": "a calculated one from the Open Quantum Materials Database"}, "ground_state": {"method": "r²SCAN+rVV10", "program": "our DFT code", "energy_above_hull_meV_per_atom": 54, "magnetic_order": "ferromagnetic"}, "notes_on_the_results": {"notes": ["The remaining notes are on the crystal's structure and ground state.", "A further run with spin–orbit coupling ended with markedly other moments than the ground state's, which may or may not be the coupling's doing."]}, "run_times": {"this_property": ["Our DFT code, r²SCAN+rVV10 single point with Bader charges (12 atoms, 144 k-points, spin-polarised): 1.8 min on 16 vCPUs (AMD EPYC)."]}}